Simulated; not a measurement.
{"formula": "MgV2Co3Sb3", "space_group": "Cc", "property": "band gap under pressure", "method": {"name": "r²SCAN, from cells of slightly less and more volume with the shape and atoms relaxed, at 0 K", "program": "dft", "known_error": "In our tests of r²SCAN on nine mostly stiff crystals without moments, the gap's dE/d ln V was on average 1.0 eV from the measured one and its dE/dP 7 meV per GPa, though a soft crystal's error per GPa can be many times that."}, "notes": ["The slopes leave out spin–orbit coupling, which can change them."], "caution": "Some of these results are doubtful; see the notes after them.", "structure": {"cell": {"a": 7.123, "b": 12.322, "c": 7.137, "beta": 109.56}, "sites": [["Mg", "4a", 0, 0.0841, 0], ["V", "4a", 0.0009, 0.2497, 0.4914], ["V", "4a", 0.4909, 0.0842, 0.4917], ["Co", "4a", 0.1033, 0.416, 0.3605], ["Co", "4a", 0.1278, 0.2599, 0.8604], ["Co", "4a", 0.1396, 0.0962, 0.3879], ["Sb", "4a", 0.2414, 0.0825, 0.7526], ["Sb", "4a", 0.2505, 0.2542, 0.2382], ["Sb", "4a", 0.2506, 0.4207, 0.7409]], "relaxed_in": "r²SCAN", "starting_structure": "a calculated one from the Open Quantum Materials Database"}, "values": {"gap_slope_with_pressure_meV_per_GPa": 4.3, "gap_slope_with_log_volume_eV": -0.62, "least_direct_gap_slope_with_log_volume_eV": -0.64, "hydrostatic_bulk_modulus_GPa": 144}, "ground_state": {"method": "r²SCAN", "program": "dft", "energy_above_hull_meV_per_atom": 0, "band_gap_eV": 0.82, "band_gap_with_spin_orbit_eV": 0.81, "magnetic_order": "none"}, "notes_on_the_results": {"notes": ["With 2% less and more volume (steps of 0.02 in ln V), and the shape and atoms relaxed, the pressure changes by +3.01 and −2.74 GPa, which is a bulk modulus of 144 GPa. Each 1% of volume changes a by 0.34%, b by 0.33% and c by 0.33%, and the angles too.", "The r²SCAN gap changes by +13 meV when squeezed and by −12 meV when stretched, so dE/d ln V is −0.62 eV and dE/dP is 4.3 meV per GPa.", "The least direct gap changes by +13 meV when squeezed and by −13 meV when stretched, so its dE/d ln V is −0.64 eV and its dE/dP is 4.5 meV per GPa.", "A slope of under 1 eV in the volume is within the method's error, so even its sign is unsure.", "The remaining notes are on the crystal's structure and ground state.", "Without spin–orbit coupling, a narrow gap in r²SCAN of a compound of Sb, Te, Hg or Tl can be too wide as well as too narrow."]}, "run_times": {"this_property": ["r²SCAN relaxation in a fixed cell, 7 runs (18 atoms, 135 k-points): from 28 s (2 steps) to 50 s (4 steps) on 16 vCPUs (AMD EPYC), summing to 4.8 min.", "r²SCAN single point with band energies, 3 runs (18 atoms, 84 k-points, bands at 27 k-points): 17 to 18 s each on 16 vCPUs (AMD EPYC), summing to 52 s.", "Together these used 90 vCPU-minutes."]}}